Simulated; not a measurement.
{"formula": "Ti6Ga2N", "space_group": "P4/mmm", "property": "electron–phonon coupling and superconductivity", "method": {"name": "An attempt at harmonic phonons and their coupling to the electrons by linear response in r²SCAN, without spin–orbit coupling", "program": "dft", "known_error": "In our tests, several metals that have been made had an imaginary phonon in PBEsol, and of the 48 that didn't, three had one in r²SCAN."}, "notes": ["The run wasn't on the structure given, but on the one to which it relaxes again in r²SCAN without moments.", "The remaining notes are on the crystal's structure and ground state.", "r²SCAN can give a metal moments that are too large, or that the real one lacks, and can choose the wrong order."], "values": {"electron_phonon_coupling_lambda": null, "superconducting_temperature_K": null}, "structure": {"cell": {"a": 4.098, "c": 7.951}, "sites": [["Ti", "2e", 0, 0.5, 0.5], ["Ti", "2f", 0, 0.5, 0], ["Ti", "2g", 0, 0, 0.2622], ["Ga", "2h", 0.5, 0.5, 0.253], ["N", "1a", 0, 0, 0]], "relaxed_in": "r²SCAN", "starting_structure": "a calculated one, made by putting other elements into a structure from the Materials Project or the Crystallography Open Database and relaxing it with the learned potential PET-OMat"}, "ground_state": {"method": "r²SCAN", "program": "dft", "energy_above_hull_meV_per_atom": 54, "magnetic_order": "antiferromagnetic"}, "notes_on_the_results": {"notes": ["No value is given. The ground state has moments, which a run in PBEsol didn't keep, and this calculation is of the crystal without them.", "In r²SCAN it has an imaginary harmonic phonon, of 9.6i meV at q = (0.5, 0.5, 0) in the reciprocal axes of the cell that is given. The crystal may distort, or be held by its atoms' own motion, or the functional may be wrong. In that phonon, Ti has 100% of the atoms' mean square displacement. That displacement is 100% in the plane of a and b. Of the mean square motion between Ti and its nearest neighbours (Ti, Ga and N), 6% is along the bonds and the rest across them."]}, "run_times": {"this_property": ["r²SCAN single point, 2 runs (9 atoms): 5 s (64 k-points) and 11 s (648 k-points) on 4 vCPUs (AMD EPYC).", "r²SCAN relaxation (9 atoms, 294 k-points, 6 steps): 14 s on 4 vCPUs (AMD EPYC).", "r²SCAN DFPT electron–phonon coupling with its ground state, Boltzmann resistivity and Eliashberg equations, stopped early after an imaginary phonon (9 atoms, 216 k-points, 8-point q-mesh): 82 s on 60 vCPUs (Intel Xeon).", "Together these used 84 vCPU-minutes."]}}